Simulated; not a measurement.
{"formula": "V2GaC", "space_group": "R-3m", "property": "relaxed structure and formation energy", "method": {"name": "r²SCAN", "program": "dft", "known_error": "On magnetic metals in our tests, it missed measured formation enthalpies by 0.08 eV per atom and volumes by 2% on average. Its competing phases and elements may have used any of our builds. Put on one zero, their energies agreed within 0.13 meV per atom in nine of ten, but about one magnetic run in fifty ended in another state."}, "notes": ["A learned potential took the relaxation's first steps, and DFT finished it. No distortion of lower symmetry was looked for, except any that an order of spins or orbitals brings, so the crystal may be unstable against one.", "The hull is built from a list of measured and predicted phases of these elements, in the same method. Most of those were relaxed by a learned potential and then loosely by DFT, which in a few left the potential's cell as it was.", "In our tests the cohesive energies of 22 transition metals missed by 0.4 eV per atom on average, and a compound carries its elements' errors in proportion.", "The states at the Fermi level are averaged over about 0.1 eV.", "The formation energy is relative to bcc V, α-Ga and graphite."], "caution": "Some of these results are doubtful; see the notes after them.", "values": {"formation_energy_eV_per_atom": -0.511, "energy_above_hull_meV_per_atom": 75, "cohesive_energy_eV_per_atom": 5.46, "band_gap_eV": 0.0, "states_at_fermi_level_per_eV_per_atom": 0.51, "unenhanced_sommerfeld_coefficient_mJ_per_K2_per_mol_of_atoms": 1.21, "density_g_per_cm3": 6.38, "volume_Å3_per_atom": 11.95, "magnetic_order": "antiferromagnetic", "kind_of_order_is_decided_in_this_method": false, "net_moment_μB_per_formula_unit": 0.0, "dimensions_of_bonding": 3, "is_polar": false, "nearest_neighbours_Å": {"V–C": 2.01, "V–Ga": 2.72}, "neighbours": {"V": "3 C at 2.01 Å, 3 Ga at 2.72 Å and 9 V (3 at 2.76 and 6 at 2.92 Å)", "Ga": "6 V at 2.72 Å and 6 Ga at 2.92 Å [cuboctahedron]", "C": "6 V at 2.01 Å [CV₆ octahedron, angles 87 to 93°]"}, "lowest_mixture_of_other_formulas": [{"formula": "V3GaC2", "space_group": "P6_3/mmc", "share_of_atoms": 0.577, "formation_energy_eV_per_atom": -0.602, "structure_is_from": "OQMD"}, {"formula": "V3GaC", "space_group": "Cmcm", "share_of_atoms": 0.288, "formation_energy_eV_per_atom": -0.486, "structure_is_from": "Alexandria"}, {"formula": "V2Ga5", "space_group": "P4/mbm", "share_of_atoms": 0.135, "formation_energy_eV_per_atom": -0.305, "structure_is_from": "the Materials Project"}], "energy_above_that_mixture_meV_per_atom": 18}, "measured": ["Measured on V2GaC (P63/mmc): density 6.39 g/cm³ (theoretical density from lattice parameters)."], "structure": {"cell": {"a": 2.925, "c": 19.365}, "sites": [["V", "6c", 0, 0, 0.223], ["Ga", "3a", 0, 0, 0], ["C", "3b", 0, 0, 0.5]], "relaxed_in": "r²SCAN", "before_relaxation": {"source": "a calculated one from the Alexandria database", "space_group": "R-3m", "cell": {"a": 2.942, "c": 19.503}, "sites": [["V", "6c", 0, 0, 0.2225], ["Ga", "3a", 0, 0, 0], ["C", "3b", 0, 0, 0.5]]}}, "notes_on_the_results": {"notes": ["Through its 3 C, V shares edges with 3 V, and corners with 9 V (V–C–V 93 to 180°). That count leaves out Ga.", "The crystal lies 75 meV per atom above another structure of this formula, one from the Materials Project in space group P6_3/mmc. That structure has a formation energy of −0.586 eV per atom and 11.8 Å³ per atom, and is listed with 8 atoms in its primitive cell. On its own mesh of k-points, that structure's gap is zero in r²SCAN. The Materials Project or the COD lists a sample in that space group.", "The magnetic order is undecided, since the lowest states are too close to rank with confidence. DFT often gives a metal weak moments that the real one lacks, so this one's may not be real.", "In its magnetic order, a distortion strains the crystal by up to 0.3%, which is averaged out in the structure that is given."]}, "run_times": {"relaxation_and_ground_state": ["The learned potential PET-OMat, first guess at the structure, which DFT may not use (4 atoms): 11 s on 4 vCPUs (AMD EPYC).", "r²SCAN single point, 12 runs: from 5 s (4 atoms, 784 k-points, light settings) to 21 s (8 atoms, 392 k-points, spin-polarised, light settings) on 4 vCPUs (Intel Xeon), summing to 2.4 min.", "r²SCAN single point (8 atoms, 2,744 k-points, spin-polarised): 19 s on 16 vCPUs (AMD EPYC).", "r²SCAN relaxation, 2 runs (4 atoms, 800 k-points): 9 s (5 steps) and 10 s (6 steps) on 4 vCPUs (Intel Xeon).", "r²SCAN relaxation, 2 runs: 13 s (8 atoms, 384 k-points, spin-polarised, 5 steps) and 17 s (4 atoms, 5,488 k-points, 6 steps) on 16 vCPUs.", "r²SCAN single point with band energies (8 atoms, 2,744 k-points, bands at 597 k-points, spin-polarised): 81 s on 16 vCPUs (Intel Xeon).", "Together these used 46 vCPU-minutes."]}}